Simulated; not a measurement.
{"formula": "NiCu5", "space_group": "Cm", "property": "electric field gradients and quadrupole couplings", "method": {"name": "r²SCAN", "program": "our DFT code", "known_error": "In our tests on 74 crystals, 83 quadrupole couplings of various elements lay typically 10% from the measured ones, and within 25% four times in five, though small ones can be far off."}, "notes": ["The gradients are for atoms at rest. Vzz is the tensor's principal value of largest size. A coupling is the size of eQVzz/h, for the isotope's tabulated quadrupole moment Q (Stone, IAEA, INDC(NDS)-0833, 2021). A site's number counts its element's sites in the structure's order.", "The gradient at Ni is less sure than the known error says. In our repeats of gradients over 0.3 × 10²¹ V/m² that passed our other checks, our DFT code's and VASP's sizes differed by over a quarter at 17 of 48 sites of Ni and 12 of 44 of Ir, against 4% of all others."], "caution": "Some of these results are doubtful; see the notes after them.", "values": {"sites": {"Ni": {"Vzz_1e21_V_per_m2": 0.58, "asymmetry": 0.19, "isotope": "61Ni", "quadrupole_coupling_size_MHz": 2.29, "highest_NQR_line_MHz": 1.15}, "Cu1": {"Vzz_1e21_V_per_m2": -0.51, "asymmetry": 0.35, "Vzz_axis": "towards a neighbouring Ni", "isotope": "63Cu", "quadrupole_coupling_size_MHz": 2.7, "highest_NQR_line_MHz": 1.38}, "Cu2": {"Vzz_1e21_V_per_m2": -0.38, "asymmetry": 0.35, "Vzz_axis": "at 30° to its shortest bond (to Ni)", "isotope": "63Cu", "quadrupole_coupling_size_MHz": 2.01, "highest_NQR_line_MHz": 1.03}, "Cu3": {"Vzz_1e21_V_per_m2": -0.69, "asymmetry": 0.45, "Vzz_axis": "at 30° to its shortest bond (to Ni)", "isotope": "63Cu", "quadrupole_coupling_size_MHz": 3.69, "highest_NQR_line_MHz": 1.91}, "Cu4": {"Vzz_1e21_V_per_m2": -0.51, "asymmetry": 0.37, "Vzz_axis": "at 30° to its shortest bond (to Ni)", "isotope": "63Cu", "quadrupole_coupling_size_MHz": 2.71, "highest_NQR_line_MHz": 1.38}, "Cu5": {"Vzz_1e21_V_per_m2": -1.14, "asymmetry": 0.17, "Vzz_axis": "along a (towards a neighbouring Ni)", "isotope": "63Cu", "quadrupole_coupling_size_MHz": 6.05, "highest_NQR_line_MHz": 3.04}}}, "structure": {"cell": {"a": 9.334, "b": 2.513, "c": 5.981, "beta": 105.84}, "sites": [["Ni", "2a", 0, 0, 0], ["Cu", "2a", 0.055, 0, 0.6115], ["Cu", "2a", 0.3344, 0, 0.6689], ["Cu", "2a", 0.3892, 0, 0.2741], ["Cu", "2a", 0.6657, 0, 0.331], ["Cu", "2a", 0.7206, 0, 0.9439]], "relaxed_in": "r²SCAN", "starting_structure": "a calculated one from the Alexandria database"}, "ground_state": {"method": "r²SCAN", "program": "our DFT code", "energy_above_hull_meV_per_atom": 28, "magnetic_order": "none"}, "notes_on_the_results": {"notes": ["At Cu2, a coarser mesh of k-points changes the gradient by 9%.", "At Cu4, a coarser mesh of k-points changes the gradient by 6%.", "By Löwdin's projections, Cu3's d orbitals hold 9.79 electrons, and dxy + dx²−y² − (dxz + dyz)/2 − dz² is +0.01, with z along the axis of Vzz; Cu4's d orbitals hold 9.79 electrons, and dxy + dx²−y² − (dxz + dyz)/2 − dz² is +0.01, with z along the axis of Vzz; Cu5's d orbitals hold 9.79 electrons, and dxy + dx²−y² − (dxz + dyz)/2 − dz² is +0.01, with z along the axis of Vzz. These counts move charge from anions to cations, so they compare only between sites with like neighbours, and to about 0.03 electron. A positive imbalance makes Vzz more positive, but uneven p orbitals, which aren't counted, often outweigh it.", "At Ni, a coarser mesh of k-points may change the gradient by up to a quarter, or by 0.04 × 10²¹ V/m² where it is small.", "The remaining notes are on the crystal's structure and ground state.", "Another structure of this formula, one from Alexandria in space group Cmmm, lies 14 meV per atom below the crystal."]}, "run_times": {"this_property": ["Our DFT code, r²SCAN single point with electric field gradients, 2 runs (6 atoms): 61 s (3,240 k-points) and 3.0 min (6,144 k-points) on 16 vCPUs (Intel Xeon).", "Our DFT code, r²SCAN single point (6 atoms, 1,536 k-points): 3.1 min on 4 vCPUs (Intel Xeon).", "Together these used 77 vCPU-minutes."]}}